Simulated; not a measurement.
{"fragment": "N", "formula": "N", "covered_by": "PhMe*, 2 in the cell, or 1.1 a nm²", "abbreviations": {"PhMe": "toluene, C7H8"}, "face": "Mo(110)", "about": "Part of a network of reactions for the thermal atomic layer deposition of Mo on itself. The slab was cut from the crystal at rev-vdW-DF2's lattice (a = 3.149 Å), and is 6.7 Å thick, with its lowest 50% of atoms held. In rev-vdW-DF2's tests of this slab with Cl, CO and an adatom, a finer k-mesh than the energies' moved an energy of adsorption by up to 0.03 eV (1.5%), a wider cell (where the site was the same) by 0.02 eV (0.8%), and more held layers by 0.02 eV (0.9%), where the percentages are of those energies' mean size. ", "method": "Plane-wave PAW DFT in our DFT code. rev-vdW-DF2 made the structures and vibrations, from starts that learned potentials proposed, and r²SCAN+rVV10, optB88-vdW and RPBE are single points on those structures. optB88-vdW is close kin to rev-vdW-DF2, so their agreement shows little. RPBE has no dispersion, so it binds large fragments too weakly, to the slab and to each other. A star marks what is adsorbed. Energies are electronic, with no zero-point energy unless they say so. PET-MAD ran with D3 dispersion. The slab is Mo100, with its lowest 50 atoms held, in a cell of 1.75 nm² by 25 Å, with a dipole correction. Its k-mesh is 2×2 shifted for structures and 3×3 for energies, which are extrapolated from a Gaussian smearing of 0.2 eV. Each energy had a search for lower electronic states. rev-vdW-DF2's also tested for a magnet, and the other methods have spin only where it found one. In a bond or a structure the slab's atoms are marked (s) and the layer's (l), and z is from the slab's highest atom under the layer alone. Atoms count as bonded within 1.22 times the sum of their covalent radii plus 0.1 Å, and hollows of different stacking aren't told apart. Wavenumbers are with the slab held still, so by the reduced mass the stretch of a bond to one of its atoms is too low, by up to about half where that atom is much the lighter. The layer is held still too, so the stretch of a heavy atom's bond to one of its light atoms can be several times too low. The layer's copies are spectators, and whatever the equation names is added to them. Every structure has that same count, which stay whole on the slab but are arranged anew, and its energy is taken against the layer alone, as its own search arranged it, which needn't be the lowest way. What is added can squeeze the spectators into the rest of a small cell, which can cost more than on a wide face at this coverage. Only a metal atom that is added, bare or in a complex, may bond to spectators, and not if one of its ligands is their like. Any other bond to one counts as another species, and so as another step. Whether such a layer would form, or last at a process's temperature, isn't tested here.", "the_layer_alone_in_rev-vdW-DF2": {"copies_by_their_bonds": {"C to 1 Mo (×3); C to 2 Mo (×2); C to 3 Mo": 2}}, "known_errors": ["Against 9 binding energies of H, O and small molecules on Ru, Rh and Ir, derived from measurements, the mean absolute error was 0.33 eV (29% of the mean size) in rev-vdW-DF2, 0.49 (43%) in r²SCAN+rVV10, 0.33 (29%) in optB88-vdW and 0.29 (25%) in RPBE. In rev-vdW-DF2, all of them were too strong. RPBE's error is mostly that of NH₃ and two alkanes, which it binds too weakly or not at all. In rev-vdW-DF2, 7 differences between them of over 0.2 eV (0.61 on average) were 25% off, and 100% had the right sign. So rev-vdW-DF2 missed our pass mark (0.2 eV and 25%, with differences under 50% off and 85% right in sign). Trends between faces are barely tested. No measured case had a halogen, a precursor or a large ligand, or was on Mo or a compound.", "That check is of clean faces. Among spectators only two values were checked, water's binding among O on Ru and CO's barrier to burning among O on Rh (with 0.44 of a layer, against the measured 0.5), and the mean absolute error was 0.18 eV (20% of the mean size) in rev-vdW-DF2, 0.33 (37%) in r²SCAN+rVV10, 0.18 (21%) in optB88-vdW and 0.27 (30%) in RPBE. These are too few for a pass.", "A lower arrangement may exist. A fragment that is no step's reactant has seldom had such a start.", "Of 161 random states and tops on covered faces, a search twice as long from another seed found one lower by over 0.1 eV for 29 (18%), by 1.12 eV at most, and only a higher one for 25. It found one for 1 of the 2 that had none.", "In 14 random cases with no spin in the narrower cells, VASP's r²SCAN+rVV10 gave the saddles' heights over their two ends within 0.008 eV of this program's on average (1.0% of their mean size), and 0.04 eV at worst."], "search": "The learned potential PET-MAD relaxed 73 starts, and then 48 changes to the lowest. Some were set aside, as a spectator broke up (7 starts). Another learned potential relaxed the lowest again. DFT relaxed 4 of the proposed structures.", "reaction": "NH3(g) → N* + 1.5 H2(g)", "its_energy_eV": {"covered": {"rev-vdW-DF2": -1.0, "r²SCAN+rVV10": -1.01, "optB88-vdW": -1.05, "RPBE": -0.58, "range": "0.47 eV, 52% of their mean size (0.05 eV without RPBE)", "signs": "agree"}, "clean": {"rev-vdW-DF2": -0.95, "r²SCAN+rVV10": -0.95, "optB88-vdW": -1.01, "RPBE": -0.59}}, "rise_from_the_clean_face_eV": {"rev-vdW-DF2": -0.05, "r²SCAN+rVV10": -0.05, "optB88-vdW": -0.04, "RPBE": 0.01, "range": "0.06 eV, of values near zero (0.01 eV without RPBE)", "signs": "too near zero to tell"}, "in_rev-vdW-DF2": {"bonded": "N to 3 Mo", "bonded_on_the_clean_face": "N to 3 Mo", "bonds_to_the_slab_Å": {"N1–Mo(s)": [1.96, 1.98, 2.09]}, "bader_charge_e": -1.23, "work_function_eV": {"the_layer_alone": 3.99, "with_it": 4.03}, "wavenumbers_cm-1": "263 451 551", "to_the_nearest_spectators_Å": ["N1–H(l) 2.72", "N1–H(l) 3.79"], "structure_Å": "N1 0.00 0.00 1.02; Mo(s) -0.43 -1.59 -0.08; Mo(s) -1.43 0.99 -0.13; Mo(s) 1.34 0.95 -0.05; H(l) -2.31 0.34 2.42; H(l) -2.06 2.75 2.60"}, "notes": ["Some of the clean face's values are from a cell of another width."], "run_times": ["a search for a fragment's layers with the learned potential PET-MAD (175 atoms): 1,630 s on 16 vCPUs (AMD EPYC).", "anneals by molecular dynamics, and relaxations with a learned potential, and not DFT (130 atoms): 56 s on one shared H100.", "relaxations with a learned potential, and not DFT, 2 runs (130 to 131 atoms): 1 to 2 s each on one shared H100.", "rev-vdW-DF2 relaxation of a slab in our DFT code, 8 runs (130 to 131 atoms): 280 to 447 s each on 16 vCPUs (AMD EPYC, Intel Xeon).", "rev-vdW-DF2 single point on a slab in our DFT code, with a search for lower electronic states, 2 runs (130 atoms): 67 to 724 s each on 16 vCPUs (AMD EPYC).", "a search for a fragment's poses with the learned potential PET-MAD (101 atoms): 94 s on 16 vCPUs (Intel Xeon).", "a search for a fragment's poses among spectators with the learned potential PET-MAD (131 atoms): 384 s on 16 vCPUs (Intel Xeon).", "r²SCAN+rVV10 single point on a slab in our DFT code, with a search for lower electronic states, 2 runs (130 to 131 atoms): 367 to 783 s each on 16 vCPUs (AMD EPYC, Intel Xeon).", "optB88-vdW single point on a slab in our DFT code, with a search for lower electronic states, 2 runs (130 to 131 atoms): 108 to 179 s each on 16 vCPUs (AMD EPYC, Intel Xeon).", "RPBE single point on a slab in our DFT code, with a search for lower electronic states, 2 runs (130 to 131 atoms): 120 to 352 s each on 16 vCPUs (Intel Xeon).", "a run of our DFT code that needed more memory (131 atoms): 1,136 s on 16 vCPUs (Intel Xeon).", "rev-vdW-DF2 single point on a slab in our DFT code, with a search for lower electronic states (131 atoms): 296 s on 32 vCPUs (AMD EPYC).", "rev-vdW-DF2 force constants of an adsorbate by finite differences in our DFT code (131 atoms): 238 s on 16 vCPUs (AMD EPYC)."]}